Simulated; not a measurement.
{"formula": "Mg2InAl", "space_group": "P4/mmm", "property": "Bader charges", "method": {"name": "r²SCAN, with Bader's analysis of the density", "program": "our DFT code", "known_error": "In our tests on over 100 crystals, our DFT code's and VASP's mean charges of an element differed by 0.01 e in the median, and by about 0.3 e at most, in perchlorates, where our DFT code's match a calculation with all the electrons."}, "notes": ["A Bader charge is not an oxidation state: in a salt it's usually smaller, and in an alloy it also counts how the atoms share the space.", "Our own script averages the atoms' charges, and gives any maximum of the density on a bond between two like atoms of a non-metal or metalloid to those atoms.", "Electrons between the atoms, as in an electride, count as an atom's unless the density has a maximum there."], "structure": {"cell": {"a": 3.108, "c": 8.612}, "sites": [["Mg", "2g", 0, 0, 0.2653], ["In", "1c", 0.5, 0.5, 0], ["Al", "1d", 0.5, 0.5, 0.5]], "relaxed_in": "r²SCAN", "starting_structure": "a calculated one from the Alexandria database"}, "values": {"mean_charges_e": {"Mg": 1.46, "In": -1.24, "Al": -1.67}, "mean_basin_volumes_Å3": {"Mg": 7.4, "In": 34.4, "Al": 33.9}}, "ground_state": {"method": "r²SCAN", "program": "our DFT code", "energy_above_hull_meV_per_atom": 45, "magnetic_order": "none"}, "run_times": {"this_property": ["Our DFT code, r²SCAN single point with Bader charges (4 atoms, 2,560 k-points): 11 s on 4 vCPUs (AMD EPYC)."]}}